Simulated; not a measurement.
{"formula": "Rb2VIBr5", "space_group": "Imm2", "property": "relaxed structure and formation energy", "method": {"name": "r²SCAN+U+rVV10 (U = 1 eV on V)", "program": "dft", "known_error": "On oxides and halides with a U in our tests, it missed measured formation enthalpies by 0.03 eV per atom and volumes by 2% on average. Its competing phases and elements may have used any of our builds. Put on one zero, their energies agreed within 0.13 meV per atom in nine of ten, but about one magnetic run in fifty ended in another state."}, "notes": ["A learned potential took the relaxation's first steps, and DFT finished it. No distortion of lower symmetry was looked for, except any that an order of spins or orbitals brings, so the crystal may be unstable against one.", "The values with spin–orbit coupling rest on a further run, with no atom moved and the spins started along c. All the others leave it out.", "The hull is built from a list of measured and predicted phases of these elements, in the same method. Most of those were relaxed by a learned potential and then loosely by DFT, which in a few left the potential's cell as it was.", "The energies of the metals with a U, and of O₂, F₂ and Cl₂, each have a shift that is fitted to measured formation enthalpies.", "A label such as Rb1 counts that element's sites, in the structure's order.", "The formation energy is relative to bcc Rb, V's fitted energy, solid I₂ and solid Br₂.", "Our list of phases has no other structure of this formula, so none was compared.", "Its two gaps alone don't show whether spin–orbit coupling has inverted the bands.", "In our tests on five chlorides and bromides, the gap in r²SCAN with a U was up to 1.5 eV too narrow.", "With spin–orbit coupling a gap in r²SCAN+U+rVV10 is usually too narrow, unless the bands are inverted, so it needn't be nearer the real one than the gap without.", "r²SCAN+U+rVV10 can choose the wrong magnetic order, or give one to a crystal that really has none.", "A U can give moments to a compound with one d electron that really has none, as it does the metal SrVO₃, and VO₂, whose ions really pair.", "With a U, an order of the d orbitals can distort a crystal far more than it really does."], "caution": "Some of these results are doubtful; see the notes after them.", "structure": {"cell": {"a": 7.35, "b": 7.384, "c": 10.728}, "sites": [["Rb", "2a", 0, 0, 0], ["Rb", "2a", 0, 0, 0.4983], ["V", "2b", 0, 0.5, 0.2453], ["I", "2b", 0, 0.5, 0.5014], ["Br", "2b", 0, 0.5, 0.0113], ["Br", "8e", 0.2371, 0.2623, 0.2497]], "relaxed_in": "r²SCAN+U+rVV10 (U = 1 eV on V)", "before_relaxation": {"source": "a calculated one from the Alexandria database", "space_group": "I4mm", "cell": {"a": 7.669, "c": 10.904}, "sites": [["Rb", "4b", 0, 0.5, 0], ["V", "2a", 0, 0, 0.2444], ["I", "2a", 0, 0, 0.4989], ["Br", "2a", 0, 0, 0.0153], ["Br", "8c", 0.2299, 0.2299, 0.2495]]}}, "values": {"formation_energy_eV_per_atom": -1.321, "energy_above_hull_meV_per_atom": 69, "band_gap_eV": 0.3, "gap_is_direct": false, "least_direct_gap_eV": 0.45, "density_g_per_cm3": 4.27, "volume_Å3_per_atom": 32.35, "magnetic_order": "ferromagnetic", "kind_of_order_is_decided_in_this_method": false, "net_moment_μB_per_formula_unit": 1.0, "formation_energy_with_spin_orbit_eV_per_atom": -1.317, "band_gap_with_spin_orbit_eV": 0.12, "dimensions_of_bonding": 3, "is_polar": true, "nearest_neighbours_Å": {"V–Br": 2.47, "V–I": 2.75, "Rb–I": 3.67, "Rb–Br": 3.68}, "neighbours": {"Rb1": "2 I at 3.67 Å and 10 Br (2 at 3.69 and 8 at 3.74 Å) [RbI₂Br₁₀ cuboctahedron]", "Rb2": "10 Br (2 at 3.68, 4 at 3.73 and 4 at 3.75 Å) and 2 I at 3.69 Å [RbBr₁₀I₂ cuboctahedron]", "V": "5 Br (4 at 2.47 and 1 at 2.51 Å) and 1 I at 2.75 Å [VBr₅I octahedron]", "I": "1 V at 2.75 Å and 4 Rb (2 at 3.67 and 2 at 3.69 Å)", "Br1": "1 V at 2.51 Å and 4 Rb (2 at 3.68 and 2 at 3.69 Å)", "Br2": "1 V at 2.47 Å and 4 Rb (1 at 3.73, 2 at 3.74 and 1 at 3.75 Å)"}, "lowest_mixture_of_other_formulas": [{"formula": "Rb3V2Br9", "space_group": "P6_3/mmc", "share_of_atoms": 0.778, "formation_energy_eV_per_atom": -1.499, "structure_is_from": "the Materials Project"}, {"formula": "RbI2Br", "space_group": "Pnma", "share_of_atoms": 0.222, "formation_energy_eV_per_atom": -1.008, "structure_is_by_analogy": true}], "energy_above_that_mixture_meV_per_atom": 69}, "notes_on_the_results": {"notes": ["The crystal's structure is within 0.1 Å of space group I4mm.", "The crystal's relaxation began in space group I4mm with 9 atoms in the primitive cell, and didn't keep that symmetry.", "The magnetic order is undecided, since the lowest states are too close to rank with confidence. The spins lie 7.3 Å or more apart and hardly couple, so they would be paramagnetic at all but the lowest temperatures.", "The gap depends on the order: in r²SCAN+U+rVV10 and on the same k-points, another state, with opposed spins and no net moment, has a gap that is 0.14 eV wider.", "Occupations of the d shells' natural orbitals, out of 1 for each spin, with U = 1 eV on V: V, majority 0.99, 0.47 × 2, 0.22, 0.19 and minority 0.36 × 2, 0.14 × 2, 0.09.", "The electrons with a U may settle in several states, and this is the lowest that a search found in this cell. The orbitals with a U have less symmetry than the starting structure, and the atoms were free to follow.", "The band gap is indirect, from Γ to the zone-boundary point k = (0, 0, 1). Both edges of the gap belong to the majority spin. The least direct gap within one spin lies at Γ. Here k is in the reciprocal axes of the conventional cell."]}, "run_times": {"relaxation_and_ground_state": ["The learned potential PET-OMat, first guess at the structure, which DFT may not use (9 atoms): 10 s on 4 vCPUs (AMD EPYC).", "r²SCAN+U+rVV10 single point (9 atoms, 3×3×3 k-mesh, spin-polarised): 56 s on 4 vCPUs (Intel Xeon).", "r²SCAN+U+rVV10 search for the lowest filling of the orbitals, 3 runs (9 atoms, 2×2×2 k-mesh, spin-polarised, light settings): 37 s to 6.5 min each on 4 vCPUs (Intel Xeon), summing to 9.9 min.", "r²SCAN+U+rVV10 single point, 16 runs (9 atoms): from 14 s (16 k-points, spin-polarised, light settings) to 35 s (3×3×3 k-mesh, spin-polarised) on 4 vCPUs (Intel Xeon), summing to 5.8 min.", "r²SCAN+U+rVV10 single point, 6 runs (spin-polarised): from 9 s (18 atoms, 36 k-points, light settings) to 27 s (18 atoms, 32 k-points, light settings) on 16 vCPUs, summing to 96 s.", "r²SCAN+U+rVV10 relaxation, 5 runs (9 atoms, spin-polarised): from 18 s (72 k-points, 2 steps) to 64 s (5×5×5 k-mesh, 2 steps) on 16 vCPUs (Intel Xeon), summing to 3.0 min.", "r²SCAN+U+rVV10 single point with band energies, 2 runs (9 atoms, 128 k-points, spin-polarised): 21 s (bands at 18 k-points) and 24 s (bands at 72 k-points) on 16 vCPUs (Intel Xeon).", "r²SCAN+U+rVV10 single point with band energies (9 atoms, 48 k-points, bands at 10 k-points, spin-polarised): 38 s on 4 vCPUs (Intel Xeon).", "r²SCAN+U+rVV10+SOC single point with band energies, 2 runs (9 atoms, 48 k-points): 25 s (bands at 10 k-points) and 25 s (with a search for the band edges over many further k-points) on 16 vCPUs (Intel Xeon).", "Together these used 2.8 vCPU-hours."]}}